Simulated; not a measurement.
{"formula": "C10H8Cl3N3OS", "space_group": "P-1", "property": "band gap under pressure", "method": {"name": "r²SCAN+rVV10, from cells of slightly less and more volume with the shape and atoms relaxed, at 0 K", "program": "dft", "known_error": "In our tests of r²SCAN on nine mostly stiff crystals without moments, the gap's dE/d ln V was on average 1.0 eV from the measured one and its dE/dP 7 meV per GPa, though a soft crystal's error per GPa can be many times that."}, "notes": ["Its molecules, chains or layers are only weakly bound to one another, so the modulus, and any slope per GPa, is rough."], "caution": "The crystal's structure or ground state is in some doubt; see the notes after the results.", "values": {"gap_slope_with_pressure_meV_per_GPa": -104, "gap_slope_with_log_volume_eV": 1.28, "least_direct_gap_slope_with_log_volume_eV": 1.29, "hydrostatic_bulk_modulus_GPa": 12.3}, "structure": {"cell": {"a": 7.221, "b": 8.501, "c": 9.905, "alpha": 97.64, "beta": 93.18, "gamma": 99.38}, "sites": [["C", "2i", 0.0015, 0.3352, 0.1712], ["C", "2i", 0.0641, 0.7404, 0.9746], ["C", "2i", 0.245, 0.2768, 0.9633], ["C", "2i", 0.2503, 0.3099, 0.3391], ["C", "2i", 0.3203, 0.3545, 0.1066], ["C", "2i", 0.3308, 0.8754, 0.5898], ["C", "2i", 0.345, 0.7861, 0.4645], ["C", "2i", 0.4107, 0.2451, 0.3801], ["C", "2i", 0.48, 0.8572, 0.6843], ["C", "2i", 0.4927, 0.2867, 0.5229], ["H", "2i", 0.0066, 0.4657, 0.1812], ["H", "2i", 0.0828, 0.8726, 0.9837], ["H", "2i", 0.0958, 0.7137, 0.7586], ["H", "2i", 0.1986, 0.7067, 1.0043], ["H", "2i", 0.2355, 0.1457, 0.9542], ["H", "2i", 0.3367, 0.3215, 0.8877], ["H", "2i", 0.332, 0.4861, 0.1146], ["H", "2i", 0.4593, 0.3279, 0.1318], ["O", "2i", 0.0644, 0.3147, 0.9312], ["N", "2i", 0.152, 0.3822, 0.4314], ["N", "2i", 0.188, 0.2977, 0.2044], ["N", "2i", 0.4188, 0.368, 0.6227], ["S", "2i", 0.2201, 0.4201, 0.591], ["Cl", "2i", 0.166, 0.992, 0.628], ["Cl", "2i", 0.2004, 0.7704, 0.3206], ["Cl", "2i", 0.4883, 0.0379, 0.1547]], "relaxed_in": "r²SCAN+rVV10", "starting_structure": "a measured one from the Crystallography Open Database"}, "ground_state": {"method": "r²SCAN+rVV10", "program": "dft", "energy_above_hull_meV_per_atom": 373, "band_gap_eV": 1.66, "magnetic_order": "none"}, "notes_on_the_results": {"notes": ["With 2% less and more volume (steps of 0.02 in ln V), and the shape and atoms relaxed, the pressure changes by +0.27 and −0.22 GPa, which is a bulk modulus of 12.3 GPa. Each 1% of volume changes a by 0.29%, b by 0.49% and c by 0.22%, and the angles too.", "The r²SCAN+rVV10 gap changes by −26 meV when squeezed and by +25 meV when stretched, so dE/d ln V is 1.28 eV and dE/dP is −103.5 meV per GPa.", "The gap stays direct, so the least direct gap has nearly the same slope.", "The remaining notes are on the crystal's structure and ground state.", "Its volume ends 6% smaller than in the measured structure from which it began. The calculation leaves out thermal and zero-point expansion.", "In our tests on crystals of molecules, so narrow a gap in r²SCAN+rVV10 was typically 25 to 40% narrower than HSE06's, which may itself be too narrow."]}, "run_times": {"this_property": ["r²SCAN+rVV10 relaxation in a fixed cell, 11 runs (52 atoms, 72 k-points): from 29 s (1 step) to 2.8 min (9 steps) on 16 vCPUs (Intel Xeon), summing to 18 min.", "r²SCAN+rVV10 single point with band energies, 3 runs (52 atoms, 18 k-points): from 17 s to 42 s (both of those: bands at 50 k-points) on 16 vCPUs (Intel Xeon), summing to 90 s.", "Together these used 5.3 vCPU-hours."]}}